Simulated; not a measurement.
{"formula": "Ta4In", "space_group": "C2/m", "property": "electric field gradients and quadrupole couplings", "method": {"name": "r²SCAN", "program": "dft", "known_error": "In our tests on 74 crystals, 83 quadrupole couplings of various elements lay typically 10% from the measured ones, and within 25% four times in five, though small ones can be far off."}, "notes": ["The gradients are for atoms at rest. Vzz is the tensor's principal value of largest size. A coupling is the size of eQVzz/h, for the isotope's tabulated quadrupole moment Q (Stone, IAEA, INDC(NDS)-0833, 2021). A site's number counts its element's sites in the structure's order.", "Spin–orbit coupling is left out, which can move the gradients at and beside Ta and In. In our tests it moved some heavy elements' by next to nothing, and Bi's in Bi₂Se₃ by over half."], "caution": "Some of these results are doubtful; see the notes after them.", "values": {"sites": {"Ta1": {"Vzz_1e21_V_per_m2": 20.9, "asymmetry": 0.65, "isotope": "181Ta", "quadrupole_coupling_size_MHz": 1601, "highest_NQR_line_MHz": 327}, "Ta2": {"Vzz_1e21_V_per_m2": 16.0, "asymmetry": 0.79, "isotope": "181Ta", "quadrupole_coupling_size_MHz": 1223, "highest_NQR_line_MHz": 245}, "In": {"Vzz_1e21_V_per_m2": 10.4, "asymmetry": 0.4, "Vzz_axis": "towards a neighbouring In", "isotope": "115In", "quadrupole_coupling_size_MHz": 194, "highest_NQR_line_MHz": 31.9}}}, "structure": {"cell": {"a": 13.672, "b": 4.763, "c": 2.888, "beta": 96.9}, "sites": [["Ta", "4i", 0.2074, 0, 0.8056], ["Ta", "4i", 0.3965, 0, 0.5795], ["In", "2a", 0, 0, 0]], "relaxed_in": "r²SCAN", "starting_structure": "a calculated one from the Alexandria database"}, "ground_state": {"method": "r²SCAN", "program": "dft", "energy_above_hull_meV_per_atom": 53, "magnetic_order": "none"}, "notes_on_the_results": {"notes": ["By Löwdin's projections, In's p orbital along the axis of Vzz holds 0.75 electrons, and the two across it 0.92 each on average. These counts move charge from anions to cations, so they compare only between sites with like neighbours, and to about 0.03 electron. In our tests an imbalance of under 0.2 electron followed the gradient poorly.", "At Ta1 and Ta2, a coarser mesh of k-points may change the gradient by up to a quarter, or by 0.04 × 10²¹ V/m² where it is small."]}, "run_times": {"this_property": ["r²SCAN single point with electric field gradients, 2 runs (5 atoms): 15 s (2,176 k-points) and 29 s (4,320 k-points) on 16 vCPUs (Intel Xeon).", "r²SCAN single point (5 atoms, 1,008 k-points): 19 s on 4 vCPUs (AMD EPYC).", "Together these used 13 vCPU-minutes."]}}